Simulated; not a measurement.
{"formula": "ScPt2In7", "space_group": "I4/mmm", "property": "electric field gradients and quadrupole couplings", "method": {"name": "r²SCAN", "program": "dft", "known_error": "In our tests on 74 crystals, 83 quadrupole couplings of various elements lay typically 10% from the measured ones, and within 25% four times in five, though small ones can be far off."}, "notes": ["Spin–orbit coupling is left out, which can move the gradients at and beside Pt and In. In our tests it moved some heavy elements' by next to nothing, and Bi's in Bi₂Se₃ by over half."], "caution": "Some of these results are doubtful; see the notes after them.", "structure": {"cell": {"a": 4.551, "c": 21.379}, "sites": [["Sc", "2a", 0, 0, 0], ["Pt", "4e", 0, 0, 0.1729], ["In", "2b", 0, 0, 0.5], ["In", "4d", 0, 0.5, 0.25], ["In", "8g", 0, 0.5, 0.1026]], "relaxed_in": "r²SCAN", "starting_structure": "a calculated one, made by putting other elements into a structure from the Materials Project or the Crystallography Open Database and relaxing it with the learned potential PET-OMat"}, "values": {"sites": null}, "ground_state": {"method": "r²SCAN", "program": "dft", "energy_above_hull_meV_per_atom": 0, "magnetic_order": "none"}, "notes_on_the_results": {"notes": ["The gradients are for atoms at rest. Vzz is the tensor's principal value of largest size, in 10²¹ V/m², and η its asymmetry. A site's number counts its element's sites in the structure's order. None is given as a value, since a gradient at Pt didn't settle.", "The gradient at Pt didn't settle, since its Vzz of about −0.72 changes by 0.26 on a coarser mesh of k-points.", "Vzz at other sites: Sc −0.40, In1 +6.81, In2 −2.47, In3 +18.9.", "At another element's site that isn't called unsure, a coarser mesh of k-points may change the gradient by up to a quarter, or by 0.04 × 10²¹ V/m² where it is small."]}, "run_times": {"this_property": ["r²SCAN single point with electric field gradients (10 atoms, 1,944 k-points, 800 eV cutoff): 51 s on 16 vCPUs (AMD EPYC).", "r²SCAN single point with electric field gradients (10 atoms, 800 k-points, 800 eV cutoff): 1.7 min on 4 vCPUs (AMD EPYC).", "Together these used 20 vCPU-minutes."]}}